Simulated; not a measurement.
{"formula": "MgRh4Sn3", "space_group": "I4/mmm", "property": "Bader charges", "method": {"name": "r²SCAN, with Bader's analysis of the density", "program": "our DFT code", "known_error": "In our tests on over 100 crystals, our DFT code's and VASP's mean charges of an element differed by 0.01 e in the median, and by about 0.3 e at most, in perchlorates, where our DFT code's match a calculation with all the electrons."}, "notes": ["Sites are numbered by element in the order of the structure's list, and are given only where an element's atoms differ by 0.05 e or more.", "A Bader charge is not an oxidation state: in a salt it's usually smaller, and in an alloy it also counts how the atoms share the space.", "Our own script averages the atoms' charges, and gives any maximum of the density on a bond between two like atoms of a non-metal or metalloid to those atoms.", "Electrons between the atoms, as in an electride, count as an atom's unless the density has a maximum there.", "The values leave out spin–orbit coupling."], "structure": {"cell": {"a": 4.35, "c": 13.765}, "sites": [["Mg", "2a", 0, 0, 0], ["Rh", "8g", 0, 0.5, 0.1264], ["Sn", "2b", 0, 0, 0.5], ["Sn", "4e", 0, 0, 0.2467]], "relaxed_in": "r²SCAN", "starting_structure": "a calculated one from the Alexandria database"}, "values": {"mean_charges_e": {"Mg": 1.62, "Rh": -0.86, "Sn": 0.61}, "charges_of_unlike_sites_e": {"Sn1": 0.42, "Sn2": 0.7}, "mean_basin_volumes_Å3": {"Mg": 5.3, "Rh": 19.0, "Sn": 16.3}}, "ground_state": {"method": "r²SCAN", "program": "our DFT code", "energy_above_hull_meV_per_atom": 98, "magnetic_order": "none"}, "run_times": {"this_property": ["Our DFT code, r²SCAN single point with Bader charges (8 atoms, 800 k-points): 39 s on 4 vCPUs (Intel Xeon)."]}}